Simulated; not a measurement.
{"formula": "GaHfCl5", "space_group": "C2/c", "property": "electric field gradients and quadrupole couplings", "method": {"name": "r²SCAN+rVV10", "program": "dft", "known_error": "In our tests on 74 crystals, 83 quadrupole couplings of various elements lay typically 10% from the measured ones, and within 25% four times in five, though small ones can be far off."}, "notes": ["The gradients are for atoms at rest. Vzz is the tensor's principal value of largest size. A coupling is the size of eQVzz/h, for the isotope's tabulated quadrupole moment Q (Stone, IAEA, INDC(NDS)-0833, 2021). A site's number counts its element's sites in the structure's order.", "Spin–orbit coupling is left out, which can move the gradients at and beside Hf. In our tests it moved some heavy elements' by next to nothing, and Bi's in Bi₂Se₃ by over half.", "The remaining notes are on the crystal's structure and ground state.", "The gap of a halide in r²SCAN+rVV10 is typically 25 to 35% too narrow, by our tests."], "values": {"sites": {"Ga": {"Vzz_1e21_V_per_m2": 1.91, "asymmetry": 0.18, "isotope": "69Ga", "quadrupole_coupling_size_MHz": 7.89, "highest_NQR_line_MHz": 3.97}, "Hf": {"Vzz_1e21_V_per_m2": 29.9, "asymmetry": 0.46, "isotope": "177Hf", "quadrupole_coupling_size_MHz": 2438, "highest_NQR_line_MHz": 511}, "Cl1": {"Vzz_1e21_V_per_m2": 11.7, "asymmetry": 0.52, "Vzz_axis": "along c", "isotope": "35Cl", "quadrupole_coupling_size_MHz": 23.1, "highest_NQR_line_MHz": 12.1}, "Cl2": {"Vzz_1e21_V_per_m2": 6.72, "asymmetry": 0.68, "Vzz_axis": "at 17° to its shortest bond (to Hf)", "isotope": "35Cl", "quadrupole_coupling_size_MHz": 13.3, "highest_NQR_line_MHz": 7.14}, "Cl3": {"Vzz_1e21_V_per_m2": 6.11, "asymmetry": 0.16, "Vzz_axis": "towards a neighbouring Hf", "isotope": "35Cl", "quadrupole_coupling_size_MHz": 12.1, "highest_NQR_line_MHz": 6.06}}}, "structure": {"cell": {"a": 11.208, "b": 8.031, "c": 9.608, "beta": 113.25}, "sites": [["Ga", "4e", 0, 0.4928, 0.25], ["Hf", "4a", 0, 0, 0], ["Cl", "4e", 0, 0.0963, 0.25], ["Cl", "8f", 0.0873, 0.2728, 0.9822], ["Cl", "8f", 0.2156, 0.1081, 0.6294]], "relaxed_in": "r²SCAN+rVV10", "starting_structure": "a calculated one from the Alexandria database"}, "ground_state": {"method": "r²SCAN+rVV10", "program": "dft", "energy_above_hull_meV_per_atom": 98, "magnetic_order": "none"}, "notes_on_the_results": {"notes": ["By Löwdin's projections, Cl1's p orbital along the axis of Vzz holds 1.68 electrons, and the two across it 1.84 each on average; Cl2's p orbital along the axis of Vzz holds 1.71 electrons, and the two across it 1.83 each on average; Cl3's p orbital along the axis of Vzz holds 1.72 electrons, and the two across it 1.84 each on average. These counts move charge from anions to cations, so they compare only between sites with like neighbours, and to about 0.03 electron. In our tests an imbalance of under 0.2 electron followed the gradient poorly."]}, "run_times": {"this_property": ["r²SCAN+rVV10 single point with electric field gradients (14 atoms, 128 k-points): 22 s on 16 vCPUs (Intel Xeon).", "r²SCAN+rVV10 single point (14 atoms, 128 k-points): 59 s on 16 vCPUs (Intel Xeon).", "Together these used 22 vCPU-minutes."]}}